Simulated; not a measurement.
{"formula": "ZrNbGe", "space_group": "I4/mmm", "property": "electric field gradients and quadrupole couplings", "method": {"name": "r²SCAN", "program": "dft", "known_error": "In our tests on 74 crystals, 83 quadrupole couplings of various elements lay typically 10% from the measured ones, and within 25% four times in five, though small ones can be far off."}, "notes": ["The gradients are for atoms at rest. Vzz is the tensor's principal value of largest size. A coupling is the size of eQVzz/h, for the isotope's tabulated quadrupole moment Q (Stone, IAEA, INDC(NDS)-0833, 2021)."], "caution": "Some of these results are doubtful; see the notes after them.", "values": {"sites": {"Zr": {"Vzz_1e21_V_per_m2": -5.46, "asymmetry": 0.0, "isotope": "91Zr", "quadrupole_coupling_size_MHz": 23.2, "highest_NQR_line_MHz": 6.97}, "Nb": {"Vzz_1e21_V_per_m2": -1.67, "asymmetry": 0.93, "Vzz_axis": "along c", "isotope": "93Nb", "quadrupole_coupling_size_MHz": 12.9, "highest_NQR_line_MHz": 1.99}, "Ge": {"Vzz_1e21_V_per_m2": -1.75, "asymmetry": 0.0, "isotope": "73Ge", "quadrupole_coupling_size_MHz": 8.27, "highest_NQR_line_MHz": 1.38}}}, "structure": {"cell": {"a": 3.865, "c": 14.961}, "sites": [["Zr", "4e", 0, 0, 0.177], ["Nb", "4c", 0, 0.5, 0], ["Ge", "4e", 0, 0, 0.3651]], "relaxed_in": "r²SCAN", "starting_structure": "a calculated one from the Alexandria database"}, "ground_state": {"method": "r²SCAN", "program": "dft", "energy_above_hull_meV_per_atom": 0, "magnetic_order": "none"}, "notes_on_the_results": {"notes": ["By Löwdin's projections, Nb's d orbitals hold 4.37 electrons, and dxy + dx²−y² − (dxz + dyz)/2 − dz² is +0.15, with z along the axis of Vzz. These counts move charge from anions to cations, so they compare only between sites with like neighbours, and to about 0.03 electron. A positive imbalance makes Vzz more positive, but uneven p orbitals, which aren't counted, often outweigh it.", "At Zr and Ge, a coarser mesh of k-points may change the gradient by up to a quarter, or by 0.04 × 10²¹ V/m² where it is small.", "Where the asymmetry is near 1, Vzz's sign and axis say little."]}, "run_times": {"this_property": ["r²SCAN single point with electric field gradients (6 atoms, 3,888 k-points): 11 s on 16 vCPUs (AMD EPYC).", "r²SCAN single point with electric field gradients (6 atoms, 1,728 k-points): 19 s on 4 vCPUs (AMD EPYC).", "r²SCAN single point (6 atoms, 800 k-points): 15 s on 4 vCPUs (AMD EPYC).", "Together these used 5.2 vCPU-minutes."]}}